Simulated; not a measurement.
{"formula": "RhPd2", "space_group": "I4/mmm", "property": "magnetic ground state among collinear orders", "method": {"name": "r²SCAN", "program": "dft", "known_error": "On metals with no moment on V to Ni or in an f shell in our tests, it told rightly whether a magnet has a net moment or is an antiferromagnet in 4 of 7, gave moments to 7 of 18 that have no magnetic order, and made weak magnets' moments several times too large. Its competing phases and elements may have used any of our builds. Put on one zero, their energies agreed within 0.13 meV per atom in nine of ten, but about one magnetic run in fifty ended in another state."}, "notes": ["The moments are spins alone, and a site's is that within a sphere whose radius is about 0.4 of its atom's shortest bond.", "r²SCAN can give a metal moments that are too large, or that the real one lacks, and can choose the wrong order."], "caution": "Some of these results are doubtful; see the notes after them.", "values": {"magnetic_order": "ferromagnetic", "kind_of_order_is_decided_in_this_method": true, "net_moment_μB_per_formula_unit": 2.24, "magnetisation_T": 0.59, "site_moments_μB": {"Rh": 1.31, "Pd": 0.5}, "spin_polarisation_at_fermi_level_percent": -56, "list_of_orders": [{"order": "parallel spins", "energy_meV_per_magnetic_atom": 0}, {"order": "spins opposed in none of the Rh–Rh pairs at 2.74 Å, all of the Pd–Pd pairs at 2.81 Å and none of the Rh–Rh pairs at 3.87 Å (0.3 μB on Pd)", "energy_meV_per_magnetic_atom": 57}, {"order": "spins opposed in half of the Rh–Rh pairs at 2.74 Å and half at 3.87 Å (0.5 μB on Rh and no moment on Pd)", "energy_meV_per_magnetic_atom": 149}]}, "structure": {"cell": {"a": 2.735, "c": 11.808}, "sites": [["Rh", "2a", 0, 0, 0], ["Pd", "4e", 0, 0, 0.3363]], "relaxed_in": "r²SCAN", "starting_structure": "a calculated one from the Alexandria database"}, "ground_state": {"method": "r²SCAN", "program": "dft", "energy_above_hull_meV_per_atom": 50}, "notes_on_the_results": {"notes": ["By their coarse meshes of k-points, the list's energies can be several meV off.", "The polarisation is averaged over about 0.1 eV, and is negative since it favours the minority spin.", "This is the lowest state found from 11 collinear starts. The list's distances and energies, per Rh, are from rougher runs with fewer k-points, on the structure relaxed from parallel spins. With the two compared states relaxed and with the full k-points, the best other state lies 49 meV per Rh higher. The list leaves out further states, from +151 up.", "The ground state leaves out spin–orbit coupling, which is strong on Rh, and can change or remove the moments, and with them the order and any gap."]}}